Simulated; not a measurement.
{"formula": "Li2SnO3", "space_group": "C2/c", "property": "lattice thermal conductivity", "of": {"temperature_K": 300}, "method": {"name": "the phonons' Boltzmann equation with three-phonon, four-phonon and isotope scattering, and wave-like tunnelling between branches, on forces from r²SCAN", "program": "The DFT code, phono3py 4.13 and FourPhonon 1.3, with our own scripts for the force constants", "known_error": "In our tests near 300 K, some in PBEsol, crystals that were too anharmonic for this method or had imaginary modes came out at 0.3 to 4 times the measured value."}, "notes": ["The crystal is taken as perfectly ordered, and any mixing of its elements on one kind of site, as in a solid solution, would usually lower the conductivity, and greatly if their masses differ widely.", "An element's sites are numbered in the order in which the structure lists them.", "Wavevectors q are in the reciprocal axes of the conventional cell.", "The values leave out spin–orbit coupling.", "The remaining notes are on the crystal's structure and ground state.", "The gap in r²SCAN is typically 20 to 30% too narrow, by our tests."], "caution": "Some of these results are doubtful; see the notes after them.", "structure": {"cell": {"a": 5.287, "b": 9.182, "c": 9.984, "beta": 100.33}, "sites": [["Li", "4c", 0.25, 0.25, 0], ["Li", "4e", 0, 0.5852, 0.25], ["Li", "8f", 0.2354, 0.4222, 0.4991], ["Sn", "4e", 0, 0.2497, 0.25], ["Sn", "4e", 0, 0.9172, 0.25], ["O", "8f", 0.1108, 0.0832, 0.1331], ["O", "8f", 0.1346, 0.4076, 0.1305], ["O", "8f", 0.1362, 0.2404, 0.6331]], "relaxed_in": "r²SCAN", "starting_structure": "a calculated one from the Materials Project"}, "values": {"conductivity_W_per_m_K": null}, "ground_state": {"method": "r²SCAN", "program": "dft", "energy_above_hull_meV_per_atom": 0, "magnetic_order": "none"}, "notes_on_the_results": {"notes": ["The conductivity isn't settled, since at 300 K the calculated widths of its phonons are on average 13.5% of their frequencies, and we trust this perturbation theory only up to 8%. Without four-phonon scattering, whose calculated rates are unsure once they are so high, the mean width would be 5.4%. The fitted force constants give no imaginary phonon.", "The solution itself came to 1.60 W/(m K), as a mean over directions. That and the figures below may be far off, and count as no values. In our tests, crystals that were too anharmonic mostly came out at 0.4 to 0.9 times their measured conductivities, but CuI at 4 times. The force constants were fitted to the forces in 70 randomly displaced supercells, with Born charges found by perturbation theory with r²SCAN.", "By direction, the solution came to 1.61 W/(m K) along a, 1.83 along b and 1.33 along c.", "The heat capacity is 3.25 MJ/(m³ K). In displacements as large as classical thermal motion's, the cubic forces are 16% of the harmonic ones. The strongest bonds set that figure, which says little of a loosely held atom. Over all the modes, most of which carry little heat, the phonons' widths are on average 13.5% of their frequencies, and would be 5.4% without four-phonon scattering. Four-phonon collisions make 42% of the scattering of those that carry the heat.", "Half of the heat is carried by phonons below 61 cm⁻¹, and nine tenths below 452, in a spectrum that reaches 679. Half is carried by free paths of over 4.6 nm, in modes that hold 0.46% of the heat capacity. Half is carried by phonons that are faster than 3.5 km/s, and half by those that live longer than 1.2 ps. These medians follow whichever modes still carry the heat, so more scattering can raise them.", "By frequency, in steps of 100 cm⁻¹ from zero, the shares of the heat are 71, 11, 4, 2, 6 and 4%, with 3% above 600. By branch, counted from the lowest at each wavevector, the first 6 carry 13, 36, 12, 4, 8 and 1%, and the other 66 together 25%.", "These are the 8 modes with the largest shares of the heat on this mesh of 210 wavevectors, each with its number of equivalent wavevectors, its frequency, speed and lifetime, and their joint share: branch 2 at q = (0, 1/5, 0), ×2, 32 cm⁻¹, 4.3 km/s, 35 ps, 16.1%; branch 2 at q = (1/7, 0, 0), ×2, 38 cm⁻¹, 4.1 km/s, 14 ps, 8.1%; branch 5 at q = (0, 0, 1/3), ×2, 64 cm⁻¹, 5.2 km/s, 3.0 ps, 3.7%; branch 2 at q = (1/7, 1/5, 0), ×4, 48 cm⁻¹, 4.2 km/s, 3.6 ps, 3.5%; branch 1 at q = (0, 1/5, 1/3), ×4, 34 cm⁻¹, 4.4 km/s, 2.0 ps, 2.6%; branch 2 at q = (1/7, 0, −1/3), ×2, 52 cm⁻¹, 4.1 km/s, 2.8 ps, 1.9%; branch 2 at q = (0, 0, 1/3), ×2, 30 cm⁻¹, 3.3 km/s, 3.6 ps, 1.8%; branch 1 at q = (0, 0, 1/3), ×2, 29 cm⁻¹, 2.9 km/s, 4.0 ps, 1.6%. The modes nearest Γ also stand for the longer waves that the mesh misses, so their shares, and those of the lowest frequencies, depend on the mesh. The four-phonon rates are sampled at random, so the lifetime and share of a mode that is scattered mostly that way can be far off.", "It would be 60% higher without four-phonon scattering, the same with one isotope of each element, and the same by relaxation times, which treat every collision as resisting the flow. Tunnelling between modes gives 46% of it, or 0.74 W/(m K), which is left out of the shares of the heat above. Our own correction for the longest sound waves, which phono3py's mesh samples poorly, gives 9% of the conductivity. In grains of 100 nm, whose walls scatter every phonon, it is 1.44 W/(m K), or 90% as much. That includes 0.74 W/(m K) of tunnelling, which was calculated again with the walls' scattering added to the modes' widths. Of the heat in those grains, tunnelling aside, half is carried below 70 cm⁻¹ and nine tenths below 482, and the lowest three branches carry 54%. With tunnelling, the conductivity within such a grain is 1.50 W/(m K) along a, 1.55 along b and 1.28 along c. Tunnelling isn't calculated again for the mean values without four-phonon scattering and with one isotope of each element, but is held at 0.74 W/(m K).", "By the fitted force constants, the lowest optical mode at Γ is 63 cm⁻¹, moving the atoms mostly along a, with 73% of its kinetic energy on Sn (37% on Sn2 and 36% on Sn1) and 24% on O; and the lowest mode of the waves that double the cell, at q = (0, 0, 1/2), is 41 cm⁻¹, with 68% of its kinetic energy on Sn (35% on Sn2 and 34% on Sn1) and 25% on O. A mode can be low because its atoms are heavy, so these shares needn't show which atom is held most loosely.", "At 300 K its phonons are strongly damped. Heat then also shifts their frequencies, which is left out, and can change the value by a third or more. This cell is nearly made up of copies of a smaller one, whose branches it folds together, so tunnelling's share isn't settled. In our test, on structures that a learned potential relaxed and with its forces, practically pure MgO, Si and AlN in cells of 16 to 64 atoms got 11 to 25% less conductivity than in their own cells, and up to 22% of it counted as tunnelling, against under 1%.", "A separate calculation of its harmonic spectrum, by frozen waves, found no imaginary mode at its own wavevectors."]}, "run_times": {"this_property": ["Drawing of randomly displaced supercells: 3 s on 4 vCPUs (AMD EPYC).", "r²SCAN single point, 74 runs: from 6 s (72 atoms, 2×2×2 k-mesh) to 19 s (120 atoms, 6 k-points) on 16 vCPUs, summing to 14 min.", "r²SCAN DFPT permittivity and Born charges with their ground state (24 atoms, 45 k-points, further k-points of its own for the field's response): 16 s on 16 vCPUs (AMD EPYC).", "phono3py and FourPhonon, phonon Boltzmann transport with three-phonon scattering and randomly sampled four-phonon processes, after a fit of force constants to given forces (24 atoms, 210 three-phonon q-points): 9.7 min on 16 vCPUs (AMD EPYC).", "Together these used 6.3 vCPU-hours."]}}